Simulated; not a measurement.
{"formula": "LiTlZrCl6", "space_group": "P-31c", "property": "orbital make-up of the electronic states", "method": {"name": "r²SCAN+rVV10, with Löwdin's projections of the states", "program": "our DFT code", "known_error": "In our tests on 61 crystals, our DFT code and VASP agreed within 0.05 eV on a centre and 1 point on a share nine times in ten, but another choice of orbitals often changes a share by 10 to 60% of itself, and typically moves a centre by 0.1 eV, or by 0.3 for an early metal's d and 0.7 for a metal's p."}, "notes": ["Our DFT code projects the states on free atoms' orbitals, made orthogonal by Löwdin's method, and our own script averages over energy, so counts and shares are approximate.", "A shell's centre is the mean energy of the middle 80% of its filled states, over all its element's atoms, and its marks are the means around their 10% and 90% points. Its count includes its share of the bonds, so a formally empty shell has one too.", "Energies are from the valence-band top, and states are counted down to −17 eV. A shell may have gaps between its marks, so its centre is a mean and needn't be a level. Weight in a distant band can pull a mark far out, and the centre too.", "The shares of the highest filled and the lowest empty state are means over any states that are degenerate with them. Those within 0.3 eV can differ, since a flatter band nearby can outweigh that state.", "The rest of the states lies in shells that aren't named, such as most elements' outer s, or in no orbital, as between the atoms. Most metals' empty p shells aren't projected on, so their neighbours' counts and shares take in part of that weight.", "These states are calculated without spin–orbit coupling, which would split Tl 6p.", "The remaining notes are on the crystal's structure and ground state.", "The gap of a halide in r²SCAN+rVV10 is typically 25 to 35% too narrow, by our tests."], "values": {"filled_shells": {"Tl 6s": {"electrons_per_atom": 2.0, "centre_eV": -2.83, "lower_mark_eV": -4.5, "upper_mark_eV": -0.4}, "Tl 6p": {"electrons_per_atom": 0.7, "centre_eV": null, "lower_mark_eV": null, "upper_mark_eV": -1.5}, "Zr 4d": {"electrons_per_atom": 2.4, "centre_eV": null, "lower_mark_eV": null, "upper_mark_eV": -2.0}, "Cl 3p": {"electrons_per_atom": 5.4, "centre_eV": -2.16, "lower_mark_eV": -3.5, "upper_mark_eV": -1.1}}, "shares_within_0.3_eV_of_the_valence_band_top_percent": {"Cl 3p": 64, "Tl 6s": 32, "Zr 4d": 1, "the rest": 2}, "shares_within_0.3_eV_of_the_conduction_band_bottom_percent": {"Zr 4d": 77, "Cl 3p": 14, "Tl 6p": 4, "the rest": 4}, "shares_of_the_highest_filled_state_percent": {"Cl 3p": 65, "Tl 6s": 33, "the rest": 1}, "shares_of_the_lowest_empty_state_percent": {"Zr 4d": 76, "Tl 6p": 11, "Cl 3p": 8, "the rest": 4}}, "structure": {"cell": {"a": 6.547, "c": 13.529}, "sites": [["Li", "2c", "1/3", "2/3", 0.25], ["Tl", "2b", 0, 0, 0], ["Zr", "2d", "2/3", "1/3", 0.25], ["Cl", "12i", 0.0078, 0.3799, 0.6437]], "relaxed_in": "r²SCAN+rVV10", "starting_structure": "a calculated one from the Alexandria database"}, "ground_state": {"method": "r²SCAN+rVV10", "program": "our DFT code", "energy_above_hull_meV_per_atom": 31, "magnetic_order": "none"}, "notes_on_the_results": {"notes": ["Part of Tl 6p lies far down, among the s bands, which pull its lower mark down to −14.4 eV, and can pull its centre too, which comes out at −5.33 eV, so neither is given as a value.", "Part of Zr 4d lies far down, among the s bands, which pull its lower mark down to −12.5 eV, and can pull its centre too, which comes out at −3.83 eV, so neither is given as a value."]}, "run_times": {"this_property": ["Our DFT code, r²SCAN+rVV10 single point with density of states (18 atoms, 75 k-points, 400-point k-mesh for the density of states): 19 s on 16 vCPUs (AMD EPYC)."]}}